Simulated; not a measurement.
{"subject": "Diffusion of one Pd adatom on monolayer MoSe₂", "series": ["Adatoms on monolayer MoSe₂, in which the adatom changes", "Pd adatoms on free-standing monolayers, in which the monolayer changes"], "substrate": "The cell has Mo₁₆Se₃₂ and one adatom, in 13.22 × 13.22 Å at 60°, and is 18.8 Å high. The sheet is free-standing, with no atom held, and its unstrained r²SCAN+rVV10 lattice constant is 3.304 Å. The clean slab was relaxed in each semilocal method, also from one random shake, which found nothing lower by over 0.02 eV.", "method": {"r²SCAN+rVV10": "Plane-wave PAW in the DFT code, with a cutoff of 450 eV (the middle of a smooth one), 2 × 2 k-points centred on Γ, Gaussian smearing of 0.01 eV extrapolated to zero, and a dipole correction. Spin is collinear, with a free moment. Each site and saddle is converged to 0.03 eV/Å on DFT's own forces, and each saddle's DFT curvature along its path is negative or nearly zero, unless a doubt says otherwise. Forces had an SCF tolerance of 1e-6 eV an atom, which is looser than the default. Each energy had the default, and the program's search for lower electronic states.", "rev-vdW-DF2": "Converged in the same way at its own lattice constant (-0.0%), with a cutoff of 420 eV. Its points began at r²SCAN+rVV10's, and it had no search of its own for other sites or paths.", "PBEsol": "Converged in the same way at its own lattice constant (-1.1%), with a cutoff of 420 eV. Its points began at r²SCAN+rVV10's, and it had no search of its own for other sites or paths.", "HSE06+D3(BJ)": "Single points on r²SCAN+rVV10's structures, at 420 eV, with the search for lower electronic states. D3 has its published weights, under which its coefficients can jump along a path, so the barriers are HSE06's without it. Only each route's highest saddle was repeated.", "search": "The learned potential PET-MAD-S v1.6.0 and then PET-OMat-S v1.0.0, corrected to this case's 14 r²SCAN+rVV10 points, proposed the structures. From 7 unlike places it found 2 sites and traced 2 paths between sites. Exchange with the surface's atoms isn't covered. Every energy here is DFT's, but which sites a saddle joins, and the stability of each point in other directions, rest on that corrected potential.", "left_out": "The energies have no zero-point or thermal part, and no spin–orbit coupling. The cell is neutral, and the surface has no defects but those named."}, "known_errors": ["Against 87 measured barriers on flat faces, mostly of metals, r²SCAN+rVV10's median error is 26% (0.08 eV), more often too high than too low, which misses our mark of 20%. Between cases that share an adatom or a substrate and differ by over 0.1 eV, it has the right order in 169 of 186 pairs, with a mean error of 47% of the mean difference. The measurements have errors too, and those of different laboratories sometimes differ severalfold. Only 9 of them aren't on metals (Ge(001), Si(001), TiO2(110), graphene), and there the median error is 31% (0.09 eV), or 26% in PBEsol.", "Against 26 measured adsorption energies of metal atoms, nearly all on metals, r²SCAN+rVV10's median error is 26% (0.53 eV; always guessing the measured median gives 15%), and it binds too strongly in 21. That misses our mark of 10%.", "A harder search from other starts, begun on another potential, was made for 10 random cases of this sort. It changed 1 of 8 barriers by over 0.03 eV (+0.03 eV), and 1 more had a value in only one of the searches. Rearranged structures are only met by chance, and it met one over 0.1 eV below the usual search's lowest in none of those cases. In one its lowest site was 0.4 eV (15%) higher.", "In 5 random cases on sheets, a wider cell changed barriers by a mean of 0.01 eV (2% of their mean size) and at most 0.02 eV, and adsorption energies by a mean of 0.03 eV (1% of their mean size) and at most 0.08 eV. In 1 case the larger cell gave no barrier."], "meanings": "An adsorption energy is from the clean slab and the free atom, and is negative where the atom binds. A barrier for hopping is the highest saddle on the lowest route that was found from the adatom's lowest site to a copy of it, less that site's energy. A structure counts as rearranged, and not as a site, if an atom of the slab has left its place, or if the adatom lies over 2 Å below where it would touch the slab from above (by covalent radii).", "energies_eV": {"barrier for hopping, in the easiest direction": {"r²SCAN+rVV10": 0.423, "rev-vdW-DF2": 0.365, "PBEsol": 0.489, "HSE06": 0.32}, "adsorption energy": {"r²SCAN+rVV10": -2.479, "rev-vdW-DF2": -2.169, "PBEsol": -2.589, "HSE06+D3(BJ)": -2.215}}, "agreement_between_methods": ["The barrier for hopping spans 0.169 eV among these 4 methods, or 42% of their mean size.", "The adsorption energy spans 0.420 eV among these 4 methods, or 18% of their mean size.", "They agree on the sign of each energy that more than one of them gives."], "rates_per_second": {"about": "At 25, 100, 250 and 400 °C, for crossing one copy of that saddle from the site that its barrier counts from, by transition-state theory with no tunnelling or recrossing. Every method takes r²SCAN+rVV10's prefactors, which treat the adatom alone, on a held slab, as a quantum harmonic oscillator. The prefactors haven't been checked against measurements, and an error of 0.1 eV in a barrier changes a rate 49-fold at 25 °C and 5.6-fold at 400 °C.", "hopping, in the easiest direction": {"prefactor": "4.8e12, 4.8e12, 4.8e12, 4.8e12 (from vibrations of 3.5, 3.5 and 4.2 THz at the site, and 2.8 and 3.8 THz across the saddle)", "r²SCAN+rVV10": "3.4e5, 9.3e6, 4.0e8, 3.2e9", "rev-vdW-DF2": "3.3e6, 5.6e7, 1.5e9, 8.8e9", "PBEsol": "2.6e4, 1.2e6, 9.3e7, 1.0e9", "HSE06": "1.9e7, 2.3e8, 3.9e9, 1.9e10", "fastest_over_slowest": "7.2e2, 1.9e2, 42, 18"}}, "routes_in_r²SCAN+rVV10": {"barrier for hopping, in the easiest direction": "Routes of this height span the whole plane. On the corrected potential one of them has 2 moves, of 1.9 and 1.9 Å, and advances by (1.6, -2.9) Å."}, "sites_and_saddles_in_r²SCAN+rVV10": {"lowest site": {"place": "the site above Mo", "nearest_neighbours_A": "3 Se at 2.42, 1 Mo at 2.89", "height_over_the_clean_slab's_outermost_atom_A": 1.34, "most_displaced_atom_of_the_slab": "Se, by 0.16 Å", "adatom's_Bader_charge_e": 0.07, "adatom's_Hirshfeld_moment_muB": 0.0, "highest_filled_and_lowest_empty_level_at_the_sampled_k_points_from_the_vacuum_eV": {"r²SCAN+rVV10": [-5.39, -3.68], "HSE06+D3(BJ)": [-5.64, -3.48]}, "atoms_around_the_adatom_A": "Pd 0.00 0.00 0.00; Se 0.00 -2.05 -1.28; Se 1.78 1.03 -1.28; Se -1.78 1.03 -1.28; Mo 0.00 0.00 -2.89; Se 3.31 -1.91 -1.34; Se -3.32 -1.91 -1.34; Se 0.00 3.83 -1.34"}, "saddle of the hop": {"energy_over_the_lowest_site_eV": 0.423, "place": "0.7 Å from a hexagon's centre", "nearest_neighbours_A": "2 Se at 2.43", "height_over_the_clean_slab's_outermost_atom_A": 1.74, "most_displaced_atom_of_the_slab": "Se, by 0.03 Å", "adatom's_Bader_charge_e": 0.09, "adatom's_Hirshfeld_moment_muB": 0.0, "highest_filled_and_lowest_empty_level_at_the_sampled_k_points_from_the_vacuum_eV": {"r²SCAN+rVV10": [-5.1, -3.73], "HSE06+D3(BJ)": [-5.42, -3.51]}, "adatom's_rough_share_of_the_motion_along_the_path": 0.97, "atoms_around_the_adatom_A": "Pd 0.00 0.00 0.00; Se 0.61 1.58 -1.74; Se -1.07 -1.32 -1.73; Se 2.22 -1.28 -1.74; Se -2.72 1.57 -1.74; Mo -1.07 0.61 -3.40; Mo 2.24 0.62 -3.40; Mo 0.58 -2.25 -3.40"}, "other site 1": {"energy_over_the_lowest_site_eV": 0.358, "place": "a hexagon's centre", "nearest_neighbours_A": "3 Se at 2.51", "height_over_the_clean_slab's_outermost_atom_A": 1.64, "most_displaced_atom_of_the_slab": "Se, by 0.02 Å", "adatom's_Bader_charge_e": 0.1, "adatom's_Hirshfeld_moment_muB": 0.0, "highest_filled_and_lowest_empty_level_at_the_sampled_k_points_from_the_vacuum_eV": {"r²SCAN+rVV10": [-5.24, -3.78]}, "atoms_around_the_adatom_A": "Pd 0.00 0.00 0.00; Se 1.66 -0.96 -1.62; Se -1.66 -0.96 -1.62; Se 0.00 1.92 -1.62; Mo 0.00 -1.91 -3.29; Mo 1.65 0.96 -3.29; Mo -1.66 0.96 -3.29; Se 0.00 -3.82 -1.63; Se 3.31 1.91 -1.63; Se -3.31 1.91 -1.63"}}, "clean_surface": {"band_edges_on_a_Γ_centred_3x3_mesh_from_the_vacuum_eV": {"r²SCAN+rVV10": [-5.58, -4.01], "HSE06+D3(BJ)": [-5.72, -3.81]}, "the_same_at_the_k_points_of_the_adatom's_runs,_which_can_miss_the_edges": {"r²SCAN+rVV10": [-5.69, -3.86], "HSE06+D3(BJ)": [-5.86, -3.64]}}, "free_atom": {"moment_muB": {"r²SCAN+rVV10": 0.0, "rev-vdW-DF2": 0.0, "PBEsol": 0.0, "HSE06+D3(BJ)": 0.0}}, "run_times": ["r²SCAN+rVV10 scan of a sheet's lattice constant in the DFT code (3 atoms): 17 s on 8 vCPUs (AMD EPYC).", "r²SCAN+rVV10 relaxation of a clean slab (48 atoms): 177 s on 16 vCPUs (AMD EPYC).", "search for sites and paths on the learned potential PET-MAD-S v1.6.0 (49 atoms): 79 s on 8 vCPUs (AMD EPYC).", "r²SCAN+rVV10 single points that steer the search in the DFT code, 4 runs (49 atoms): 13 to 19 s each on one H100.", "search for sites and paths on the learned potential PET-OMat-S v1.0.0, corrected to the DFT points so far, 3 runs (49 atoms): 84 to 178 s each on 8 vCPUs (AMD EPYC, Intel Xeon).", "r²SCAN+rVV10 points that settle a minimum, and its search for lower states, in the DFT code, 2 runs (49 atoms): 36 to 47 s each on one H100.", "r²SCAN+rVV10 points that settle a saddle, and its search for lower states, in the DFT code (49 atoms): 54 s on one H100.", "r²SCAN+rVV10 single point of a clean slab, with the search for lower states, in the DFT code (48 atoms): 176 s on 16 vCPUs (AMD EPYC).", "r²SCAN+rVV10 states of a free atom in the DFT code (1 atoms): 108 s on 8 vCPUs (AMD EPYC).", "r²SCAN+rVV10 single point of a clean slab, for its band edges, in the DFT code (48 atoms): 9 s on one H200.", "r²SCAN+rVV10 single points for the adatom's vibrations in the DFT code, 2 runs (49 atoms): 18 to 35 s each on one H100.", "rev-vdW-DF2 scan of a sheet's lattice constant in the DFT code (3 atoms): 22 s on 8 vCPUs (AMD EPYC).", "rev-vdW-DF2 relaxation of a clean slab, 2 runs (48 atoms): 13 to 74 s each on 16 vCPUs (AMD EPYC).", "rev-vdW-DF2 single point of a clean slab, with the search for lower states, in the DFT code (48 atoms): 49 s on 16 vCPUs (AMD EPYC).", "rev-vdW-DF2 states of a free atom in the DFT code (1 atoms): 28 s on 8 vCPUs (AMD EPYC).", "rev-vdW-DF2 points that settle a minimum, and its search for lower states, in the DFT code (49 atoms): 31 s on one H100.", "rev-vdW-DF2 points that settle a saddle, and its search for lower states, in the DFT code (49 atoms): 28 s on one H100.", "PBEsol scan of a sheet's lattice constant in the DFT code (3 atoms): 14 s on 8 vCPUs (AMD EPYC).", "PBEsol relaxation of a clean slab, 2 runs (48 atoms): 9 to 67 s each on 16 vCPUs (AMD EPYC).", "PBEsol single point of a clean slab, with the search for lower states, in the DFT code (48 atoms): 39 s on 16 vCPUs (AMD EPYC).", "PBEsol states of a free atom in the DFT code (1 atoms): 14 s on 8 vCPUs (AMD EPYC).", "PBEsol points that settle a minimum, and its search for lower states, in the DFT code (49 atoms): 22 s on one H100.", "PBEsol points that settle a saddle, and its search for lower states, in the DFT code (49 atoms): 36 s on one H100.", "HSE06+D3(BJ) single point of a clean slab, with the search for lower states, in the DFT code (48 atoms): 41 s on one H200.", "HSE06+D3(BJ) states of a free atom in the DFT code (1 atoms): 29 s on 8 vCPUs (AMD EPYC).", "HSE06+D3(BJ) single point of a clean slab, for its band edges, in the DFT code (48 atoms): 15 s on one H200.", "HSE06+D3(BJ) single points, with the search for lower states, in the DFT code (49 atoms): 62 s on one H100."]}